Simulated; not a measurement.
{"formula": "MgTe", "space_group": "F-43m", "property": "surface energy and band edges", "of": {"face": "(1 0 0)", "termination": "half a plane of Mg, with Te at 1.61 Å beneath it as cut"}, "method": {"name": "r²SCAN+rVV10 on a slab, with HSE06 for the band edges that are marked so", "program": "dft", "known_error": "In our tests on ten faces, ionisation energies were on average 0.4 eV off in HSE06 and 0.8 in r²SCAN, and up to 1.1 and 1.7 too low (MgO), and seven faces' affinities 0.3 and 0.4 eV off on average, and up to 0.9 and 1.2; the surface energy is untested."}, "notes": ["The band edges are the crystal's own, and leave out the face's states in the gap.", "The cut leaves half of one plane on each side, and a face that ends in a whole plane can have very different values.", "The cut breaks 9.6 Mg–Te (2.79 Å) bonds per nm², for the two new faces together.", "The slab is bare and stoichiometric. A learned potential (PET-OMat) chose its cut and starting positions, from which r²SCAN+rVV10 relaxed it, with its middle held. A reconstruction may have been missed.", "The remaining notes are on the crystal's structure and ground state.", "The gap in r²SCAN+rVV10 is typically 20 to 30% too narrow, by our tests.", "With spin–orbit coupling a gap in r²SCAN+rVV10 is usually too narrow, so it needn't be nearer the real one than the gap without."], "caution": "Some of these results are doubtful; see the notes after them.", "structure": {"cell": {"a": 6.441}, "sites": [["Mg", "4a", 0, 0, 0], ["Te", "4c", 0.25, 0.25, 0.25]], "relaxed_in": "r²SCAN+rVV10", "starting_structure": "a calculated one from the Open Quantum Materials Database", "slab": {"atoms": 28, "thickness_A": 22.5, "surface_cell": {"a": 6.44, "b": 6.44, "gamma": 90.0}}}, "values": {"surface_energy_J_per_m2": 0.64, "ionisation_energy_eV": 7.23, "electron_affinity_eV": 4.13, "ionisation_energy_hse06_eV": 7.45, "electron_affinity_hse06_eV": 4.12, "gap_at_face_eV": 2.19, "filled_surface_states_above_valence_top_eV": 0.91, "tensile_surface_stress_averaged_over_directions_N_per_m": -0.7, "outer_atoms_move_out_from_slab_middle_A": {"Mg": -2.53}}, "ground_state": {"method": "r²SCAN+rVV10", "program": "dft", "energy_above_hull_meV_per_atom": 0, "magnetic_order": "none"}, "notes_on_the_results": {"notes": ["Relaxing moves Mg atoms by up to 2.5 Å, so the values are of a face that has rearranged, and may no longer end as it was cut.", "The values leave out spin–orbit coupling, which takes the crystal's gap from 3.10 to 2.84 eV, and can move both band edges."]}, "run_times": {"this_property": ["The learned potential PET-OMat, first guess at the structure, which DFT may not use (2 atoms): 10 s on 4 vCPUs (AMD EPYC).", "The learned potential PET-OMat, screening and relaxations of candidate slabs, 4 runs (at most 128 atoms): from 26 s (1 face) to 65 s (7 faces) on 16 vCPUs (AMD EPYC), summing to 3.1 min.", "r²SCAN+rVV10 relaxation in a fixed cell, 10 runs (cell with vacuum): from 11 s (14 atoms, 12 k-points, 4 steps) to 2.0 min (44 atoms, 6 k-points, 10 steps) on 16 vCPUs (AMD EPYC), summing to 9.2 min.", "r²SCAN+rVV10 single point, 10 runs: from 6 s (4 atoms, 128 k-points) to 41 s (20 atoms, 16 k-points, cell with vacuum) on 4 vCPUs, summing to 3.0 min.", "r²SCAN+rVV10 single point, 18 runs: from 15 s (2 atoms, 3,168 k-points) to 3.3 min (60 atoms, 35 k-points, cell with vacuum) on 16 vCPUs (AMD EPYC), summing to 17 min.", "r²SCAN+rVV10 single point with band energies, 5 runs (cell with vacuum): from 28 s (20 atoms, 20 k-points, bands at 22 k-points) to 2.7 min (60 atoms, 8 k-points, bands at 14 k-points) on 16 vCPUs (AMD EPYC), summing to 8.0 min.", "r²SCAN+rVV10 single point with band energies, 2 runs (2 atoms, bands at 1 k-point): 4 s (4×4×4 k-mesh) and 4 s (5×5×5 k-mesh) on 4 vCPUs (AMD EPYC).", "HSE06 single point (2 atoms, 4×4×4 k-mesh): 4 s on 16 vCPUs (AMD EPYC).", "HSE06 single point, 4 runs (cell with vacuum): from 70 s (14 atoms, 6 k-points) to 8.4 min (44 atoms, 2 k-points) on 16 vCPUs (AMD EPYC), summing to 21 min.", "HSE06 single point (44 atoms, 2 k-points, cell with vacuum): 8.1 min on 32 vCPUs (AMD EPYC).", "Together these used 20 vCPU-hours.", "These runs were for 6 cuts of its faces together."]}}